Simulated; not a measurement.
{"formula": "Sc6SiAs2Se3", "space_group": "C2/m", "property": "Bader charges", "method": {"name": "r²SCAN, with Bader's analysis of the density", "program": "our DFT code", "known_error": "In our tests on over 100 crystals, our DFT code's and VASP's mean charges of an element differed by 0.01 e in the median, and by about 0.3 e at most, in perchlorates, where our DFT code's match a calculation with all the electrons."}, "notes": ["A Bader charge is not an oxidation state: in a salt it's usually smaller, and in an alloy it also counts how the atoms share the space.", "Our own script averages the atoms' charges, and gives any maximum of the density on a bond between two like atoms of a non-metal or metalloid to those atoms.", "Electrons between the atoms, as in an electride, count as an atom's unless the density has a maximum there."], "structure": {"cell": {"a": 16.918, "b": 3.86, "c": 7.772, "beta": 103.74}, "sites": [["Sc", "4i", 0.161, 0, 0.0874], ["Sc", "4i", 0.1695, 0, 0.5758], ["Sc", "4i", 0.4982, 0, 0.7615], ["Si", "2a", 0, 0, 0], ["As", "4i", 0.3332, 0, 0.6664], ["Se", "2c", 0, 0, 0.5], ["Se", "4i", 0.332, 0, 0.1675]], "relaxed_in": "r²SCAN", "starting_structure": "a calculated one from the Alexandria database"}, "values": {"mean_charges_e": {"Sc": 1.64, "Si": -1.95, "As": -1.79, "Se": -1.44}, "mean_basin_volumes_Å3": {"Sc": 11.3, "Si": 29.9, "As": 29.8, "Se": 29.8}}, "ground_state": {"method": "r²SCAN", "program": "our DFT code", "energy_above_hull_meV_per_atom": 6, "magnetic_order": "none"}, "run_times": {"this_property": ["Our DFT code, r²SCAN single point with Bader charges (12 atoms, 405 k-points): 23 s on 16 vCPUs (AMD EPYC)."]}}